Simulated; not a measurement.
{"formula": "Sr4Sb2O", "space_group": "I4/mmm", "property": "phonon spectrum", "method": {"name": "harmonic phonons by finite displacements in r²SCAN+rVV10", "program": "Our DFT code for the forces and phonopy 4.13 for the interpolation, with our own scripts for the force constants and sums", "known_error": "In our tests of r²SCAN, 11 of 136 crystals with a measured structure had an imaginary mode, and in 7 crystals whose lowest mode was at 20i to 73i cm⁻¹, VASP's lay within 9 cm⁻¹ of it."}, "notes": ["The force constants are from frozen waves at 4 distinct wavevectors, on a superlattice that is at least 9 Å across.", "The LO–TO splitting is from Born charges and ε∞ found by perturbation theory in our DFT code with r²SCAN.", "The optical frequencies at Γ are without the shift of the longitudinal modes.", "The zone's boundary is listed only where a wave doubles the cell.", "The dispersion's lines are in the reciprocal axes of the conventional cell, and run from Γ up to the wave that doubles the primitive cell. A point with * is interpolated, which is least sure for the lowest branches, and can make a real mode imaginary. At ζ = 0 the longitudinal modes have their shift for that direction. On a superlattice under 10 Å across, a low mode with * can be off by half or more, as one was in our test of HfVGe. A mode with * that lies below the lowest calculated one may be the interpolation's own error.", "A negative frequency is an imaginary one.", "Wavevectors q are in the reciprocal axes of the conventional cell.", "The values leave out spin–orbit coupling.", "The remaining notes are on the crystal's structure and ground state.", "The gap in r²SCAN+rVV10 is typically 20 to 30% too narrow, by our tests.", "With spin–orbit coupling a gap in r²SCAN+rVV10 is usually too narrow, so it needn't be nearer the real one than the gap without."], "caution": "Some of these results are doubtful; see the notes after them.", "structure": {"cell": {"a": 4.957, "c": 17.209}, "sites": [["Sr", "4c", 0, 0.5, 0], ["Sr", "4e", 0, 0, 0.1681], ["Sb", "4e", 0, 0, 0.362], ["O", "2a", 0, 0, 0]], "relaxed_in": "r²SCAN+rVV10", "starting_structure": "a calculated one from the Materials Project"}, "values": {"has_imaginary_modes": true, "most_imaginary_frequency_cm-1": -32, "most_imaginary_at": "q = (1/2, 0, 1/2)", "highest_frequency_cm-1": 405, "optical_frequencies_at_gamma_cm-1": [15, 72, 72, 87, 87, 95, 103, 103, 103, 103, 111, 125, 128, 161, 161, 219, 308, 308], "highest_longitudinal_frequency_at_gamma_cm-1": 348, "frequencies_at_zone_boundary_cm-1": {"q = (1/2, 0, 1/2)": [-32, 69, 74, 75, 75, 78, 84, 86, 96, 105, 115, 120, 121, 125, 139, 140, 146, 178, 188, 315, 405], "q = (0, 0, 1)": [34, 34, 58, 61, 61, 78, 94, 94, 95, 97, 97, 100, 104, 104, 120, 157, 161, 161, 244, 309, 309], "q = (1/2, 1/2, 0)": [59, 63, 69, 74, 75, 80, 86, 90, 92, 101, 105, 105, 116, 119, 126, 129, 172, 175, 224, 394, 394]}, "dispersion_cm-1": {"(ζ, 0, 0)": {"ζ = 0": [0, 0, 0, 15, 72, 72, 87, 90, 95, 103, 103, 103, 111, 125, 128, 129, 161, 169, 219, 308, 348], "ζ = 1/4*": [-25, 41, 43, 68, 76, 81, 87, 89, 96, 98, 105, 109, 116, 124, 129, 143, 153, 176, 202, 312, 378], "ζ = 1/2*": [-33, 68, 74, 75, 77, 81, 84, 86, 95, 106, 109, 119, 125, 126, 139, 140, 146, 178, 187, 315, 405], "ζ = 7/12*": [-33, 64, 70, 76, 79, 81, 82, 89, 96, 104, 107, 120, 122, 127, 139, 143, 146, 182, 185, 314, 400], "ζ = 3/4*": [-16, 53, 59, 61, 69, 88, 91, 92, 94, 96, 97, 110, 118, 120, 133, 145, 154, 174, 209, 312, 367], "ζ = 1": [34, 34, 58, 61, 61, 78, 94, 94, 95, 97, 97, 100, 104, 104, 120, 157, 161, 161, 244, 309, 309]}, "(ζ, ζ, 0)": {"ζ = 0": [0, 0, 0, 15, 72, 72, 87, 90, 95, 103, 103, 103, 111, 125, 128, 129, 161, 169, 219, 308, 348], "ζ = 1/8*": [-16, 29, 30, 51, 75, 84, 87, 87, 93, 100, 104, 109, 113, 122, 128, 138, 156, 175, 210, 321, 356], "ζ = 1/4*": [22, 53, 55, 78, 84, 84, 85, 90, 91, 100, 105, 105, 120, 123, 128, 141, 154, 192, 193, 351, 374], "ζ = 3/8*": [49, 65, 70, 74, 76, 83, 84, 89, 96, 101, 103, 105, 119, 124, 128, 128, 167, 178, 215, 381, 389], "ζ = 1/2": [59, 63, 69, 74, 75, 80, 86, 90, 92, 101, 105, 105, 116, 119, 126, 129, 172, 175, 224, 394, 394]}, "(0, 0, ζ)": {"ζ = 0": [0, 0, 0, 72, 72, 83, 87, 87, 95, 103, 103, 103, 103, 111, 125, 159, 161, 161, 245, 308, 308], "ζ = 1/4*": [12, 12, 20, 70, 70, 82, 88, 88, 95, 102, 102, 103, 103, 112, 123, 158, 161, 161, 245, 309, 309], "ζ = 1/2*": [22, 22, 39, 67, 67, 78, 90, 90, 95, 100, 100, 103, 103, 111, 119, 158, 161, 161, 245, 309, 309], "ζ = 3/4*": [30, 30, 53, 63, 63, 77, 93, 93, 95, 99, 99, 104, 104, 105, 119, 157, 161, 161, 245, 309, 309], "ζ = 1": [34, 34, 58, 61, 61, 78, 94, 94, 95, 97, 97, 100, 104, 104, 120, 157, 161, 161, 244, 309, 309]}}, "density_of_states": {"bin_width_cm-1": 25, "percent_of_modes": [1, 3, 13, 25, 22, 11, 4, 6, 2, 0, 0, 0, 2, 2, 2, 3, 1], "percent_imaginary": 2.0}, "mean_frequency_cm-1": null, "zero_point_energy_meV_per_atom": null, "vibrational_entropy_J_per_K_mol_atoms": null, "isochoric_heat_capacity_J_per_K_mol_atoms": null}, "ground_state": {"method": "r²SCAN+rVV10", "program": "our DFT code", "energy_above_hull_meV_per_atom": 0, "magnetic_order": "none"}, "notes_on_the_results": {"notes": ["There are imaginary modes at 1 of the 4 wavevectors that were calculated. The lowest calculated mode is 32i cm⁻¹ at q = (1/2, 0, 1/2). It has 42% of its kinetic energy on Sr, 36% on O and 22% on Sb. O moves furthest. So the crystal would distort at 0 K, unless zero-point motion prevents it. Heat can make such a structure stable, which harmonic phonons can't show.", "The sums over the modes don't count as values, since they need every mode to be real. With every imaginary mode, which is 2.0% of all, taken as a real one of the same size, the sums over the zone give a mean frequency of 130 cm⁻¹, a zero-point energy of 24.2 meV per atom, and at 298 K an entropy of 41.8 and a heat capacity of 23.9 J/(K·mol of atoms). The lowest gap in the spectrum runs from 245 to 308 cm⁻¹."]}, "run_times": {"this_property": ["Our DFT code, r²SCAN+rVV10 single point (7 atoms, 200 k-points): 15 s on 4 vCPUs (AMD EPYC).", "Our DFT code, r²SCAN+rVV10 single point, 24 runs: from 11 s (7 atoms, 200 k-points) to 23 s (14 atoms, 100 k-points) on 16 vCPUs (AMD EPYC), summing to 7.0 min.", "Our DFT code, r²SCAN DFPT permittivity and Born charges with their ground state (7 atoms, 100 k-points, further k-points of its own for the field's response): 16 s on 16 vCPUs (AMD EPYC).", "phonopy, phonon spectrum and thermal properties from given force constants (7 atoms): 2 s on 4 vCPUs (Intel Xeon).", "phonopy, phonon density of states from given force constants (7 atoms): 1 s on 4 vCPUs (Intel Xeon).", "phonopy, phonon dispersion from given force constants (7 atoms): 1 s on 4 vCPUs (Intel Xeon).", "Together these used 2.0 vCPU-hours."]}}